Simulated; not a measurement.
{"formula": "Ca3Cu4", "space_group": "Cmcm", "property": "relaxed structure and formation energy", "method": {"name": "r²SCAN", "program": "dft", "known_error": "On alloys and other crystals with few anions or none in our tests, it missed measured formation enthalpies by 0.05 eV per atom and volumes by 1.5% on average. Its competing phases and elements may have used any of our builds. Put on one zero, their energies agreed within 0.13 meV per atom in nine of ten, but about one magnetic run in fifty ended in another state."}, "notes": ["A learned potential took the relaxation's first steps, and DFT finished it. No distortion of lower symmetry was looked for, except any that an order of spins or orbitals brings, so the crystal may be unstable against one.", "The hull is built from a list of measured and predicted phases of these elements, in the same method. Most of those were relaxed by a learned potential and then loosely by DFT, which in a few left the potential's cell as it was.", "In our tests the cohesive energies of 22 transition metals missed by 0.4 eV per atom on average, and a compound carries its elements' errors in proportion.", "The states at the Fermi level are averaged over about 0.1 eV.", "A label such as Ca1 counts that element's sites, in the structure's order.", "The formation energy is relative to fcc Ca and fcc Cu."], "structure": {"cell": {"a": 4.245, "b": 10.45, "c": 13.197}, "sites": [["Ca", "4c", 0, 0.0146, 0.25], ["Ca", "8f", 0, 0.2729, 0.6039], ["Cu", "4a", 0, 0, 0], ["Cu", "4c", 0, 0.3227, 0.25], ["Cu", "8f", 0, 0.4402, 0.0836]], "relaxed_in": "r²SCAN", "before_relaxation": {"source": "a calculated one from the Alexandria database", "space_group": "Cmcm", "cell": {"a": 4.211, "b": 10.568, "c": 13.472}, "sites": [["Ca", "4c", 0, 0.0082, 0.25], ["Ca", "8f", 0, 0.2786, 0.6041], ["Cu", "4a", 0, 0, 0], ["Cu", "4c", 0, 0.3126, 0.25], ["Cu", "8f", 0, 0.4354, 0.0853]]}}, "values": {"formation_energy_eV_per_atom": -0.101, "energy_above_hull_meV_per_atom": 9, "cohesive_energy_eV_per_atom": 3.22, "band_gap_eV": 0.0, "states_at_fermi_level_per_eV_per_atom": 0.54, "unenhanced_sommerfeld_coefficient_mJ_per_K2_per_mol_of_atoms": 1.27, "density_g_per_cm3": 4.25, "volume_Å3_per_atom": 20.91, "magnetic_order": "none", "dimensions_of_bonding": 3, "is_polar": false, "nearest_neighbours_Å": {"Cu–Cu": 2.47, "Ca–Cu": 2.92}, "neighbours": {"Ca1": "9 Cu at 2.92 to 3.30 Å and 6 Ca (2 at 3.57 and 4 at 3.63 Å)", "Ca2": "9 Cu at 3.01 to 3.47 Å and 5 Ca (2 at 3.50, 1 at 3.57 and 2 at 3.63 Å)", "Cu1": "4 Cu at 2.47 Å and 8 Ca (2 at 3.16, 2 at 3.30 and 4 at 3.47 Å) [distorted icosahedron]", "Cu2": "2 Cu at 2.52 Å (122° apart) and 7 Ca (2 at 2.92, 4 at 3.04 and 1 at 3.22 Å)", "Cu3": "4 Cu (2 at 2.47, 1 at 2.52 and 1 at 2.53 Å) and 6 Ca at 3.01 to 3.15 Å"}, "lowest_mixture_of_other_formulas": [{"formula": "CaCu", "space_group": "P2_1/m", "share_of_atoms": 0.786, "formation_energy_eV_per_atom": -0.108, "structure_is_from": "the Materials Project"}, {"formula": "CaCu5", "space_group": "P6/mmm", "share_of_atoms": 0.214, "formation_energy_eV_per_atom": -0.115, "structure_is_from": "the Materials Project"}], "energy_above_that_mixture_meV_per_atom": 9}, "notes_on_the_results": {"notes": ["Learned potentials relaxed some other structures of this formula and put them higher, and DFT didn't calculate them. The nearest is in space group R-3, and is estimated to lie about 120 meV per atom higher.", "The relaxed crystal is itself among the listed phases, one from Alexandria.", "No lower state came from starting with parallel or opposed spins."]}, "run_times": {"relaxation_and_ground_state": ["The learned potential PET-MAD, first guess at the structure, which DFT may not use (14 atoms): 19 s on 4 vCPUs (AMD EPYC).", "r²SCAN single point, 11 runs: from 13 s (14 atoms, 180 k-points, light settings) to 2.4 min (28 atoms, 90 k-points, spin-polarised, light settings) on 4 vCPUs, summing to 11 min.", "r²SCAN relaxation (14 atoms, 180 k-points, 4 steps): 78 s on 4 vCPUs (Intel Xeon Platinum 8488C).", "r²SCAN single point with band energies (14 atoms, 160 k-points, bands at 147 k-points): 79 s on 4 vCPUs (Intel Xeon Platinum 8488C).", "Together these used 56 vCPU-minutes."]}}